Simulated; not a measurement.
{"formula": "LaLuO3", "space_group": "Pnma", "property": "thermal expansion", "method": {"name": "the quasi-harmonic approximation to first order (Grüneisen's relation), by finite displacements in r²SCAN", "program": "The DFT code for the forces and stresses, with our own scripts for the phonons and their sums", "known_error": "In our test of r²SCAN on 31 insulators without moments, mostly simple and all bonded in three dimensions, the mean coefficient near 300 K was typically 9% from the measured one, and nine in ten were within 20%, while the seven whose axes were compared, all uniaxial, were typically 1 × 10⁻⁶/K off along an axis and 4 at worst, which a crystal that expands more may exceed."}, "notes": ["The phonons are frozen waves at 4 special wavevectors, in supercells of up to 40 atoms, with the crystal pulled and pushed by up to 0.8%.", "The modes and the stiffness are kept as at 0 K, so above 300 K a real crystal's coefficient usually rises further than these do.", "The full quasi-harmonic approximation, which lets the crystal soften as it swells and here, as a simplification, takes each frequency as a straight line in the strain, tends to overshoot in insulators.", "The listed modes are at the volume of 0 K, and their Grüneisen parameters are for pressure from all sides. A single mode's is less sure than a group's, above all at a low frequency.", "Left out are defects, melting and other changes of phase, and any anharmonicity beyond the modes' shift with strain.", "A mean coefficient is over the directions, and at one temperature unless a range is named. The bulk moduli are Reuss's bound. Those at 0 and 300 K are the static lattice's at those temperatures' volumes, so they have only the softening that comes from swelling. The modes are grouped by frequency, and their Grüneisen parameters are weighted by heat capacity. Those, the thermal pressures and any compliances are at the volume of 0 K with zero-point motion, and the mean coefficient is the thermal pressure over three times the modulus there.", "Wavevectors q are in the reciprocal axes of the conventional cell.", "The remaining notes are on the crystal's structure and ground state.", "The gap in r²SCAN is typically 20 to 30% too narrow, by our tests."], "values": {"mean_linear_expansion_at_300_K_1e-6_per_K": 7.4, "expansion_by_axis_at_300_K_1e-6_per_K": {"a": 4.5, "b": 6.2, "c": 11.6}, "thermal_pressure_by_axis_at_300_K_MPa_per_K": {"a": 3.1, "b": 3.0, "c": 4.2}, "compliances_at_0_K_per_TPa": {"S11": 5.11, "S22": 6.08, "S33": 5.3, "S12": -1.56, "S13": -1.66, "S23": -1.72}, "mean_linear_expansion_by_temperature_1e-6_per_K": {"100 K": 3.9, "200 K": 6.3, "300 K": 7.4, "400 K": 8.0, "500 K": 8.3, "700 K": 8.6, "1000 K": 8.7, "1300 K": 8.8}, "mean_linear_expansion_from_300_to_1000_K_1e-6_per_K": 8.4, "fully_quasi_harmonic_expansion_at_300_K_1e-6_per_K": 7.7, "mean_gruneisen_parameter_at_300_K": 1.42, "mean_frequency_by_third_of_the_modes_cm-1": {"lowest": 104, "middle": 242, "highest": 470}, "gruneisen_parameter_by_third_of_the_modes": {"lowest": 1.6, "middle": 1.1, "highest": 1.6}, "part_of_mean_expansion_by_third_of_the_modes_1e-6_per_K": {"lowest": 3.2, "middle": 2.0, "highest": 2.2}, "thermal_pressure_at_300_K_MPa_per_K": 3.4, "zero_point_swelling_percent_of_volume": 0.52, "volume_at_300_K_Å3_per_atom": 14.77, "density_at_300_K_g_per_cm3": 8.14, "static_bulk_modulus_GPa": 154, "bulk_modulus_at_0_K_GPa": 151, "bulk_modulus_at_300_K_GPa": 149, "heat_capacity_at_constant_pressure_at_300_K_J_per_K_mol_atoms": 21.3, "specific_heat_at_300_K_J_per_g_K": 0.294, "calculated_wavevectors": [{"at": "q = (0, 1/2, 0)", "percent_of_zone": 25.0, "modes_as_cm-1_and_gruneisen_parameter": [[56, 0.6], [56, 0.6], [59, 1.0], [59, 1.0], [68, 3.2], [68, 3.2], [95, 2.2], [95, 2.2], [95, 2.4], [95, 2.4], [111, 2.3], [111, 2.3], [116, 1.4], [116, 1.4], [126, 1.8], [126, 1.8], [136, 1.5], [136, 1.5], [156, 1.6], [156, 1.6], [169, 1.1], [169, 1.1], [181, 0.35], [181, 0.35], [201, 1.44], [201, 1.44], [203, 1.13], [203, 1.13], [227, 1.11], [227, 1.11], [245, 0.93], [245, 0.93], [245, 1.1], [245, 1.1], [300, 0.82], [300, 0.82], [317, 1.42], [317, 1.42], [334, 1.73], [334, 1.73], [377, 1.33], [377, 1.33], [380, 1.2], [380, 1.2], [439, 1.92], [439, 1.92], [445, 2.57], [445, 2.57], [453, 1.01], [453, 1.01], [457, 1.46], [457, 1.46], [480, 1.19], [480, 1.19], [493, 1.87], [493, 1.87], [566, 1.64], [566, 1.64], [626, 1.32], [626, 1.32]]}, {"at": "q = (1/2, 1/2, 0)", "percent_of_zone": 25.0, "modes_as_cm-1_and_gruneisen_parameter": [[60, 2.0], [60, 2.0], [60, 2.0], [60, 2.0], [77, 1.7], [77, 1.7], [77, 1.7], [77, 1.7], [98, 1.1], [98, 1.1], [98, 1.1], [98, 1.1], [146, 1.4], [146, 1.4], [146, 1.4], [146, 1.4], [150, 1.8], [150, 1.8], [150, 1.8], [150, 1.8], [162, 1.2], [162, 1.2], [162, 1.2], [162, 1.2], [194, 0.66], [194, 0.66], [194, 0.66], [194, 0.66], [229, 1.1], [229, 1.1], [229, 1.1], [229, 1.1], [285, 1.06], [285, 1.06], [285, 1.06], [285, 1.06], [343, 1.36], [343, 1.36], [343, 1.36], [343, 1.36], [357, 1.29], [357, 1.29], [357, 1.29], [357, 1.29], [447, 2.21], [447, 2.21], [447, 2.21], [447, 2.21], [465, 1.41], [465, 1.41], [465, 1.41], [465, 1.41], [480, 1.55], [480, 1.55], [480, 1.55], [480, 1.55], [603, 1.38], [603, 1.38], [603, 1.38], [603, 1.38]]}, {"at": "q = (0, 1/2, 1/2)", "percent_of_zone": 25.0, "modes_as_cm-1_and_gruneisen_parameter": [[61, 4.3], [61, 4.3], [73, 1.0], [73, 1.0], [78, 1.8], [78, 1.8], [82, 0.7], [82, 0.7], [89, 1.1], [89, 1.1], [97, 1.3], [97, 1.3], [129, 1.8], [129, 1.8], [131, 1.9], [131, 1.9], [144, 1.7], [144, 1.7], [153, 1.2], [153, 1.2], [164, 1.5], [164, 1.5], [166, 1.5], [166, 1.5], [182, 0.75], [182, 0.75], [209, 0.75], [209, 0.75], [215, 0.97], [215, 0.97], [232, 0.84], [232, 0.84], [268, 1.13], [268, 1.13], [301, 1.48], [301, 1.48], [322, 1.26], [322, 1.26], [324, 1.33], [324, 1.33], [357, 1.41], [357, 1.41], [370, 1.23], [370, 1.23], [444, 2.57], [444, 2.57], [453, 2.08], [453, 2.08], [462, 1.85], [462, 1.85], [462, 1.98], [462, 1.98], [480, 0.93], [480, 0.93], [501, 1.1], [501, 1.1], [601, 1.34], [601, 1.34], [604, 1.38], [604, 1.38]]}, {"at": "q = (1/2, 1/2, 1/2)", "percent_of_zone": 25.0, "modes_as_cm-1_and_gruneisen_parameter": [[74, 1.5], [74, 1.5], [74, 1.5], [74, 1.5], [80, 1.4], [80, 1.4], [80, 1.4], [80, 1.4], [100, 0.8], [100, 0.8], [100, 0.8], [100, 0.8], [114, 0.8], [114, 0.8], [114, 0.8], [114, 0.8], [146, 1.9], [146, 1.9], [146, 1.9], [146, 1.9], [176, 1.01], [176, 1.01], [176, 1.01], [176, 1.01], [196, 0.9], [196, 0.9], [196, 0.9], [196, 0.9], [245, 1.07], [245, 1.07], [245, 1.07], [245, 1.07], [271, 1.1], [271, 1.1], [271, 1.1], [271, 1.1], [343, 1.44], [343, 1.44], [343, 1.44], [343, 1.44], [349, 1.5], [349, 1.5], [349, 1.5], [349, 1.5], [437, 1.92], [437, 1.92], [437, 1.92], [437, 1.92], [458, 2.27], [458, 2.27], [458, 2.27], [458, 2.27], [481, 1.01], [481, 1.01], [481, 1.01], [481, 1.01], [608, 1.36], [608, 1.36], [608, 1.36], [608, 1.36]]}]}, "measured": ["Measured: linear thermal expansion coefficient 4.1 10⁻⁶/K (perovskite, 298 to 1273 K).", "Measured: linear thermal expansion coefficient 4.1 10⁻⁶/K (perovskite, 298 to 1273 K, average over range)."], "structure": {"cell": {"a": 6.009, "b": 8.373, "c": 5.818}, "sites": [["La", "4c", 0.0491, 0.25, 0.4856], ["Lu", "4a", 0, 0, 0], ["O", "4c", 0.4498, 0.25, 0.62], ["O", "8d", 0.1963, 0.5637, 0.6947]], "relaxed_in": "r²SCAN", "starting_structure": "a calculated one from the Materials Project"}, "ground_state": {"method": "r²SCAN", "program": "dft", "energy_above_hull_meV_per_atom": 0, "magnetic_order": "none"}, "notes_on_the_results": {"notes": ["As a check, a set that samples the zone more coarsely (one special wavevector, in a supercell of 40 atoms) gives a mean coefficient of 7.8 × 10⁻⁶/K and a mean Grüneisen parameter of 1.49. Along an axis the two sets' coefficients differ by up to 1.2 × 10⁻⁶/K. Both sets were chosen by the learned potential PET-MAD, which gives 8.0 × 10⁻⁶/K for the mean coefficient, on a structure that the potential relaxed and DFT didn't.", "In the coarser set of wavevectors, the Grüneisen parameters of the groups of modes differ by up to 0.20, and their mean frequencies by up to 2%.", "No mode at these wavevectors has a negative Grüneisen parameter.", "In DFT the crystal has no imaginary mode at the wavevectors that were calculated for these numbers, near the volume that zero-point motion gives it. It is stable throughout the zone in the learned potential PET-MAD, on a structure that the potential relaxed and DFT didn't.", "A separate calculation of its harmonic spectrum, by frozen waves, found no imaginary mode at its own wavevectors."]}, "run_times": {"this_property": ["The learned potential PET-MAD, relaxation, and quasi-harmonic phonons in supercells (20-atom unit cell): 7.8 min on 4 vCPUs (AMD EPYC).", "The learned potential PET-OMat, relaxation, and quasi-harmonic phonons in supercells (20-atom unit cell): 4.5 min on 4 vCPUs (AMD EPYC).", "r²SCAN single point, 30 runs (20 atoms, 90 k-points): 22 to 80 s each on 4 vCPUs, summing to 18 min.", "r²SCAN single point, 192 runs (40 atoms): from 13 s (16 k-points) to 51 s (3×3×3 k-mesh) on 16 vCPUs (AMD EPYC), summing to 82 min.", "Together these used 24 vCPU-hours."]}}